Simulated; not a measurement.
{"property": "core-level binding energies and their shifts (XPS)", "surface": "bare Si₀.₅Ge₀.₅(100), with buckled dimers (p(2×2))", "species": "AlMe2Cl (chlorodimethylaluminium), adsorbed whole. Its Cl is bonded to 1 Si of the surface; its Al is bonded to 1 Ge of the surface.", "structure_from": "r²SCAN+rVV10 in our DFT code relaxed it, after a search with a learned potential. It's the lowest structure found in which the adsorbate stays whole, but the search also met a lower product of a reaction. In that functional it lies at -1.83 eV from the clean slab and the free adsorbate.", "series": ["Core levels after adsorption of the methylaluminium chlorides on bare Si₀.₅Ge₀.₅(100), with buckled dimers (p(2×2)), changing the number of Cl", "Core levels after adsorption of compounds of Al on bare Si₀.₅Ge₀.₅(100), with buckled dimers (p(2×2)), changing the ligands", "Core levels after adsorption of AlMe2Cl on the bare (100) faces of group IV, changing the crystal", "Core levels after adsorption of AlMe2Cl on Si₀.₅Ge₀.₅(100), changing how the surface is ended"], "slab": "The slab was cut from the bulk crystal, with 7 atomic layers and an H-capped back. The lowest 2 layers and their H are held. Here its cell has 28 Si, 28 Ge, 22 H, Al, 2 C and Cl in all, on 1.22 nm², which makes 0.82 of the added species per nm². The alloy is one random arrangement, with each layer half Ge and every dimer Si–Ge, whereas Ge gathers at a real face.", "definition": "A binding energy is the energy that takes one electron out of that atom's core shell, with the other electrons relaxed and the nuclei held, as in the main line of an X-ray photoelectron spectrum (XPS). It counts from the clean face's vacuum level, with the substrate's own lines held where they are on the clean face, as spectra are aligned in practice. A measured spectrum counts from the sample's Fermi level, and so lies several eV lower, so it's the distances between the lines here, the substrate's included, that compare with one. A shift is this line less the other, so that a positive one is a higher binding energy. Its initial-state part is the change in the depth of the shell's Kohn–Sham level without a hole, and its final-state part is the rest, which is negative where the hole is better screened. Satellites, multiplets and vibrations are left out.", "method": "Plane-wave PAW DFT in VASP 6.6.1, in r²SCAN, HSE06 and PBEsol, all on that one structure, with a cutoff of 450 eV, real-space projectors, Gaussian smearing of 0.05 eV, a shifted 2×2 mesh, and the Coulomb kernel cut off across the vacuum. The PAW files are Si_GW, Ge_d, H, Al_GW, C and Cl_GW. Each energy is the difference of two self-consistent total energies, with and without the hole (ΔSCF). The hole is spherical and has no spin, and the rest of the core is frozen. The runs have no spin. The electron leaves the slab. Our own classical correction turns the thin slab, with a hole in every cell, into a thick solid with one hole. It treats the hole as a charge in a layered dielectric (after Komsa and Pasquarello, Phys. Rev. Lett. 110, 095505, 2013), whose permittivity is the slab's own answer to a field in r²SCAN. With a hole the bands' fillings are held, with few or no empty bands, so VASP's warnings of too few bands and of their order are expected. The energy is minimised until a step gains under 3 meV, or for at most 16 steps (twice, if those still gain over 30), in PBEsol from the ground state's orbitals, and then in each other functional from the last one's. That aims at the state which grows out of the ground state, though where the hole pulls an empty level down, electrons can drift into it. Ge's 3d shell is in the valence, so a hole in its 3p shell stands in for one in 3d. HSE06 took one point of that mesh, plus r²SCAN's change from there to the whole mesh. Charges are Bader's, from critic2, and count the hole's own. They're only a rough guide to a shift, since a hole makes its atom's basin swell, and the border between two atoms of one element moves easily. So a species' gain of Bader electrons overstates what the hole draws from the slab, most of all where its atom is bonded to the surface. A bond here is a distance within about 0.4 Å of the sum of two covalent radii.", "scale": "The calculation gives only differences, so each functional is made to match one measured line of each element, which no shift depends on: Al 2p3/2 at 72.7 eV from the Fermi level in aluminium (as given by Preobrajenski et al., 2021), with HSE06 made to match r²SCAN on AlCl3 gas instead; Cl 2p3/2 at 207.39 eV in HCl gas (as given by Beach, 1985); C 1s at 290.84 eV in CH4 gas (as given by Wang and Chong, 2025); Si 2p3/2 at 107.1 eV in SiH4 gas (our estimate from the 107.3 eV that Ozaki et al., 2016 give for Si 2p, which we take for the doublet's centre); Ge 3d5/2 at 36.85 eV in GeH4 gas (our estimate from the unresolved doublet's 36.9 eV in Perry and Jolly, 1973, on a later calibration). ", "known_errors": "Our lab check was on bare and ended faces of Si, Ge, diamond and SiC, small organic molecules on Si and Ge, and bare III–V faces. r²SCAN missed 31 measured shifts between two lines of one element in one sample by 0.12 eV on average, or 25% of their mean size (HSE06 by 0.12 eV and PBEsol by 0.14 eV), and by 0.6 at most, and had the right sign in 24 of the 25 of 0.2 eV or more. It missed 6 distances between lines of unlike elements by 0.17 eV on average, or 0.06% (HSE06 by 0.16 eV and PBEsol by 0.24 eV), and by 0.3 at most. In a change of those from one species or surface to another it missed by 0.23 eV, or 25% of the changes' mean size. That met our own marks. It had no case like this one, with such a species on this sort of substrate, so these values' errors may be larger. The scale of Al is set in a metallic crystal, and carries over to other materials less well. On such scales r²SCAN's binding energies of gases were off from measurements by -0.1 to +0.1 eV for Sn, -1.2 to -0.3 eV for Ti, -1.1 to -0.3 eV for Cr, +0.3 to +0.4 eV for Fe and +0.2 to +0.9 eV for Co (at most 0.3%), and no other element was tested. A distance between such a line and another element's has that error too, and shifts between like compounds should be surer. On the molecules by which we chose the PAW files, r²SCAN's shifts differed on average from those of all-electron PySCF, whose whole core relaxes, by 0.15 eV for Al (6%; 6 molecules; 0.09 eV in the final-state part alone), 0.09 eV for Cl (3%; 7 molecules; 0.03 eV in the final-state part alone), 0.05 eV for C (1%; 10 molecules; 0.03 eV in the final-state part alone), 0.18 eV for Si (7%; 6 molecules; 0.11 eV in the final-state part alone) and 0.04 eV for Ge (1%; 5 molecules; 0.10 eV in the final-state part alone). In tests on a few insulators and semiconductors, a line moved by 0.03 eV on average and 0.16 at most with the holes twice as far apart, at the same coverage (21 holes, in PBEsol); by 0.03 eV on average and 0.10 at most with a thicker slab (9 holes, in PBEsol); by 0.01 eV on average and 0.08 at most with a finer k-mesh (15 holes, in PBEsol); by 0.03 eV on average and 0.13 at most with a cutoff of 600 eV and exact projectors (9 holes, in r²SCAN). Between our thin slabs of one compound, the distance of the substrate's own lines from each other varies by up to about 0.4 eV (0.7 in SrTiO₃). No shift of a surface species from a free molecule was checked against measurements, and such a one also has the error of the face's vacuum level. The lines are for this coverage, and include the field of the species in the other cells. In three PBEsol tests outside metals, a quarter of the coverage moved a line by 0.14 to 0.37 eV, or 14 to 27% of the species' change to the vacuum level. A line also depends on its structure: bonds 0.02 Å shorter moved one molecule's Hf 4f by 0.22 eV.", "substrate": {"about": "Its own lines are of a hole on one atom near the clean slab's middle, which is only 4 Å under its outermost atoms, moved by their initial-state shifts to the mean of that element's atoms there.", "binding_energy_eV": {"Si 2p3/2": {"r²SCAN": 104.21, "HSE06": 104.23, "PBEsol": 104.29}, "Ge 3d5/2": {"r²SCAN": 33.92, "HSE06": 33.94, "PBEsol": 33.93}}, "standard_deviation_of_those_atoms'_levels_in_r²SCAN_eV": {"Si": 0.13, "Ge": 0.08}, "electronic_permittivity_in_the_slab's_middle_in_r²SCAN": 14.2, "change_of_the_vacuum_level_from_the_clean_face's_in_r²SCAN_eV": -0.08}, "lines": [{"line": "Al 2p3/2", "atom": "Al1", "which_is": "Al in AlMe2Cl, bonded to 2 C and Cl, and to Ge of the surface", "atoms_like_it_with_itself": 1, "bond_lengths_ang": {"C": [1.95, 1.96], "Cl": [2.45], "surface Ge": [2.54]}, "height_over_the_clean_face's_outermost_heavy_atom_ang": 1.8, "binding_energy_eV": {"r²SCAN": 77.96, "HSE06": 77.88, "PBEsol": 77.84}, "shifts": [{"from": "free AlMe2Cl's Al bonded to 2 C and Cl", "eV": {"r²SCAN": -2.5, "HSE06": -2.55, "PBEsol": -2.53}, "initial-state_part_in_r²SCAN_eV": -0.11, "final-state_part_in_r²SCAN_eV": -2.39}], "in_r²SCAN": {"bader_charge_without_and_with_the_hole_e": [2.19, 1.78], "species'_gain_of_bader_electrons_with_the_hole": 0.8, "correction_for_the_hole's_images_already_included_eV": 2.69}}, {"line": "Cl 2p3/2", "atom": "Cl2", "which_is": "Cl in AlMe2Cl, bonded to Al, and to Si of the surface", "atoms_like_it_with_itself": 1, "bond_lengths_ang": {"Al": [2.45], "surface Si": [2.23]}, "height_over_the_clean_face's_outermost_heavy_atom_ang": 1.4, "binding_energy_eV": {"r²SCAN": 204.48, "HSE06": 204.4, "PBEsol": 204.38}, "shifts": [{"from": "free AlMe2Cl's Cl bonded to Al", "eV": {"r²SCAN": -0.87, "HSE06": -0.93, "PBEsol": -0.98}, "initial-state_part_in_r²SCAN_eV": 1.58, "final-state_part_in_r²SCAN_eV": -2.45}], "in_r²SCAN": {"bader_charge_without_and_with_the_hole_e": [-0.81, -0.09], "species'_gain_of_bader_electrons_with_the_hole": 0.25, "correction_for_the_hole's_images_already_included_eV": 2.58}}, {"line": "C 1s", "atom": "C3", "which_is": "C in AlMe2Cl, bonded to 3 H and Al", "atoms_like_it_with_itself": 2, "bond_lengths_ang": {"H": [1.09, 1.09, 1.09], "Al": [1.95]}, "height_over_the_clean_face's_outermost_heavy_atom_ang": 3.4, "binding_energy_eV": {"r²SCAN": 288.31, "HSE06": 288.3, "PBEsol": 288.36}, "shifts": [{"from": "free AlMe2Cl's C bonded to 3 H and Al", "eV": {"r²SCAN": -1.6, "HSE06": -1.65, "PBEsol": -1.63}, "initial-state_part_in_r²SCAN_eV": -0.09, "final-state_part_in_r²SCAN_eV": -1.51}], "in_r²SCAN": {"bader_charge_without_and_with_the_hole_e": [-0.67, -1.36], "species'_gain_of_bader_electrons_with_the_hole": 0.2, "range_of_the_like_atoms'_initial-state_shifts_from_this_one_eV": [0.0, 0.15], "correction_for_the_hole's_images_already_included_eV": 3.1}}, {"line": "Si 2p3/2", "atom": "Si4", "which_is": "surface Si bonded to Si and 2 Ge, and to Cl of the species", "atoms_like_it_with_itself": 1, "bond_lengths_ang": {"Si": [2.34], "Ge": [2.41, 2.51], "species Cl": [2.23]}, "height_over_the_clean_face's_outermost_heavy_atom_ang": -0.6, "binding_energy_eV": {"r²SCAN": 104.84, "HSE06": 104.9, "PBEsol": 104.87}, "shifts": [{"from": "the substrate's own line", "eV": {"r²SCAN": 0.63, "HSE06": 0.68, "PBEsol": 0.58}, "initial-state_part_in_r²SCAN_eV": 0.52, "final-state_part_in_r²SCAN_eV": 0.11}], "in_r²SCAN": {"bader_charge_without_and_with_the_hole_e": [0.44, -0.32], "correction_for_the_hole's_images_already_included_eV": 2.32}}, {"line": "Ge 3d5/2", "atom": "Ge5", "which_is": "surface Ge bonded to 2 Si and Ge, and to Al of the species", "atoms_like_it_with_itself": 1, "bond_lengths_ang": {"Si": [2.42, 2.43], "Ge": [2.47], "species Al": [2.54]}, "height_over_the_clean_face's_outermost_heavy_atom_ang": -0.3, "binding_energy_eV": {"r²SCAN": 33.68, "HSE06": 33.75, "PBEsol": 33.71}, "shifts": [{"from": "the substrate's own line", "eV": {"r²SCAN": -0.23, "HSE06": -0.19, "PBEsol": -0.22}, "initial-state_part_in_r²SCAN_eV": -0.26, "final-state_part_in_r²SCAN_eV": 0.03}], "in_r²SCAN": {"bader_charge_without_and_with_the_hole_e": [-0.53, -0.93], "correction_for_the_hole's_images_already_included_eV": 2.33}}], "agreement_of_the_functionals": {"shifts_whose_sign_they_agree_on": 5, "shifts_whose_sign_they_disagree_on": 0, "their_mean_span": "0.07 eV, or 6% of the shifts' mean size"}, "clean_face's_top_atoms'_binding_energies_in_r²SCAN_eV": ["Ge bonded to Si and 2 Ge, 0.0 Å deep: 33.40", "Si bonded to 3 Ge, 0.9 Å deep: 104.36", "Ge bonded to 2 Si and Ge, 0.0 Å deep: 33.38", "Ge bonded to 3 Si, 0.1 Å deep: 33.32", "Si bonded to Si and 2 Ge, 0.9 Å deep: 104.31", "Si bonded to 2 Si and Ge, 0.9 Å deep: 104.28", "Ge bonded to Si and 3 Ge, 1.5 Å deep: 33.81", "Si bonded to Si and 3 Ge, 1.6 Å deep: 104.17"], "structure": {"about": "In Å, with z along the outward normal. The atoms with lines are numbered, and the rest of the species and the slab's nearest atoms follow.", "cell_ang": [[11.067, 0.0, 0.0], [0.0, 11.067, 0.0], [0.0, 0.0, 24.0]], "atoms": ["Al1 0.00 0.00 0.00", "Cl2 1.68 1.73 -0.46", "C3 -0.90 0.73 1.56", "Si4 1.23 2.75 -2.40", "Ge5 -1.31 0.08 -2.17", "C 1.11 -1.61 -0.08", "H 1.87 -1.63 0.71", "H 1.63 -1.67 -1.04", "H 0.50 -2.52 0.03", "H -1.74 0.10 1.87", "H -1.30 1.73 1.37", "H -0.22 0.81 2.42", "Si 0.40 0.95 -3.65", "Ge 3.23 3.73 -3.33", "Si -3.08 1.61 -2.80", "Ge -2.26 -1.83 -3.40", "Ge -0.56 4.41 -1.82", "Si 2.51 7.07 -2.73", "Si 3.36 9.12 -3.52", "Si -0.88 2.28 -5.08", "Ge 1.93 5.02 -4.95", "Ge 4.98 10.06 -1.88"]}, "run_times": ["the ground state of a slab in VASP, in PBEsol and then r²SCAN, with its answer to a field (82 atoms): 1,030 s on 16 vCPUs (Intel Xeon).", "the ground state of a slab in VASP, in PBEsol and then r²SCAN and then HSE06 (82 atoms): 1,241 s on 16 vCPUs (AMD EPYC).", "a core hole of a slab in VASP, in PBEsol and then r²SCAN, 5 runs (82 atoms): 411 to 511 s each on 16 vCPUs (AMD EPYC).", "a core hole of a slab in VASP, in PBEsol and then r²SCAN and then HSE06, 5 runs (82 atoms): 719 to 1,112 s each on 16 vCPUs (AMD EPYC)."]}